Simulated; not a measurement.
{"formula": "LaCrO4Cl", "space_group": "C2/m", "property": "effective masses", "method": {"name": "r²SCAN without spin–orbit coupling or phonons, as the bare bands' conductivity masses, averaged over each edge's carriers at 300 K", "program": "The DFT code and BoltzTraP2 26.3.1"}, "notes": ["A carrier's mass is the harmonic mean over directions.", "The distance to the next band is the least at one k-point, among the states within 0.1 eV of the edge.", "Values are capped at 50 mₑ. A heavier mass is only rough, and the interpolation's noise can make it far too light.", "Coordinates of k are in the reciprocal axes of the conventional cell.", "The remaining notes are on the crystal's structure and ground state.", "The gap in r²SCAN is typically 20 to 30% too narrow, by our tests."], "caution": "Some of these results are doubtful; see the notes after them.", "structure": {"cell": {"a": 10.295, "b": 7.448, "c": 6.84, "beta": 104.2}, "sites": [["La", "4i", 0.2257, 0, 0.1276], ["Cr", "4i", 0.3631, 0, 0.7373], ["Cl", "4i", 0.0216, 0, 0.7603], ["O", "4i", 0.2863, 0, 0.501], ["O", "4i", 0.477, 0, 0.2388], ["O", "8j", 0.1821, 0.3253, 0.1421]], "relaxed_in": "r²SCAN", "starting_structure": "a calculated one from the Alexandria database"}, "values": {"electron_mass_mₑ": 3.6, "electron_masses_by_direction_mₑ": {"at 7° from the normal to the ab plane": 2.7, "at 7° from a": 3.5, "along b": 5.8}, "electron_density_of_states_mass_mₑ": 3.5, "effective_density_of_conduction_states_at_300_K_per_cm3": 1.6e+20, "conduction_bottom_at": "zone-boundary point k = (0, 0, 0.5)", "distance_to_the_next_conduction_band_eV": 0.04, "hole_mass_mₑ": 1.9, "hole_masses_by_direction_mₑ": {"along c": 0.64, "normal to the bc plane": "over 50", "along b": "over 50"}, "hole_density_of_states_mass_mₑ": 10, "effective_density_of_valence_states_at_300_K_per_cm3": 8.1e+20, "valence_top_at": "Γ", "distance_to_the_next_valence_band_eV": 0.27}, "ground_state": {"method": "r²SCAN", "program": "dft", "energy_above_hull_meV_per_atom": 0, "magnetic_order": "none"}, "notes_on_the_results": {"notes": ["Holes, whose edge lies at Γ: 0.64 mₑ along c, 360 normal to the bc plane and 950 along b, with a harmonic mean of 1.91. Their density-of-states mass, with all bands and valleys, is 10.2 mₑ. At the edge's own wavevector, the next band lies 0.38 eV lower. Among the states within 0.1 eV of the edge, that vertical distance falls to about 0.27 eV."], "on_the_method": {"known_error": "We have no test on bands as narrow as its electrons', whose masses depend strongly on the functional, and whose real carriers often hop as small polarons, while in our tests the holes' masses of nine semiconductors were 13% off HSE06's."}}, "run_times": {"this_property": ["r²SCAN single point with band energies, 5 runs (14 atoms, 45 k-points): from 10 s (bands at 57 k-points) to 47 s (bands at 320 k-points) on 16 vCPUs, summing to 92 s.", "BoltzTraP2, band interpolation and Boltzmann transport (14 atoms, 6 bands, 571 irreducible k-points): 5 s on 4 vCPUs (Intel Xeon).", "Together these used 25 vCPU-minutes."]}}